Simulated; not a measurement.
{"formula": "ScNi4Ir", "space_group": "F-43m", "property": "Mössbauer parameters", "of": {"nucleus": "193Ir"}, "method": {"name": "r²SCAN", "program": "dft", "known_error": "In our tests its isomer shifts missed 7 measured ones by 0.12 mm/s on average, of a range of 2.5, but none was in an alloy."}, "notes": ["The parameters are for atoms at rest. They are calculated with harder PAW data than usual. Velocities are for the γ ray of 73 keV.", "The hyperfine field rests on the calculated magnetic order, leaves out its orbital and dipolar parts, which can be as large, and isn't given as a value. It has hardly been tested at this nucleus, and may be several times off.", "The isomer shift is against Ir metal, from the density at the nucleus by a straight line that is fitted to the measured shifts of 7 sites. So few sites make the known error itself unsure, and five of them are complex ions, which we calculated in salts of our own choice.", "The line was fitted to shifts from −2.26 to +0.26 mm/s, so one outside that range may be further off.", "The values leave out spin–orbit coupling.", "The remaining notes are on the crystal's structure and ground state.", "r²SCAN can give a metal moments that are too large, or that the real one lacks, and can choose the wrong order."], "values": {"sites": {"Ir": {"isomer_shift_mm_per_s": 0.35, "quadrupole_splitting_mm_per_s": 0, "contact_hyperfine_field_T": null}}}, "structure": {"cell": {"a": 6.682}, "sites": [["Sc", "4a", 0, 0, 0], ["Ni", "16e", 0.6239, 0.6239, 0.6239], ["Ir", "4c", 0.25, 0.25, 0.25]], "relaxed_in": "r²SCAN", "starting_structure": "a calculated one from the Alexandria database"}, "ground_state": {"method": "r²SCAN", "program": "dft", "energy_above_hull_meV_per_atom": 65, "magnetic_order": "ferromagnetic"}, "notes_on_the_results": {"notes": ["At Ir the calculation gives a contact hyperfine field of +30.6 T, counted as positive along the crystal's net spin moment.", "By Löwdin's projections, Ir's d orbitals hold 8.13 electrons. These counts move charge from anions to cations, so they compare only between sites with like neighbours, and to about 0.03 electron."]}, "run_times": {"this_property": ["r²SCAN single point with electric field gradients, 2 runs (6 atoms, spin-polarised, 800 eV cutoff): 2.2 min (14×14×14 k-mesh) and 3.4 min (17×17×17 k-mesh) on 4 vCPUs (AMD EPYC).", "r²SCAN single point (6 atoms, 12×12×12 k-mesh, spin-polarised): 49 s on 4 vCPUs (AMD EPYC).", "Together these used 26 vCPU-minutes."]}}